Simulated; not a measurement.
{"formula": "AgNiF6", "space_group": "P2_1/c", "property": "phonon spectrum", "method": {"name": "harmonic phonons by finite displacements in r²SCAN+U", "program": "The DFT code for the forces and phonopy 4.13 for the interpolation, with our own scripts for the force constants and sums", "known_error": "In our tests of r²SCAN on magnetic insulators, mostly with a U, the highest optical frequency at Γ, without any longitudinal shift, was typically 1% from the measured one and at worst 35% (17 crystals), and the entropy, which lacks the spins' part, up to 22% too low (4)."}, "notes": ["The force constants are from frozen waves at 8 distinct wavevectors, on a superlattice that is at least 9 Å across.", "The LO–TO splitting is from Born charges and ε∞ found by perturbation theory with PBEsol+U, on the crystal as relaxed in PBEsol+U, with a U of 5 eV on Ag and 6.2 eV on Ni, so the longitudinal modes and the highest frequency are less sure than the rest.", "The optical frequencies at Γ are without the shift of the longitudinal modes.", "On a superlattice under 10 Å across the displacements may be off by 5% or more, since it has few of the long waves on which they rest.", "The sums over the modes are given whether or not the crystal survives to each temperature, and leave out anharmonicity, thermal expansion and the spins' part.", "An instability between the calculated wavevectors could be missed, as could a weak one to a uniform strain.", "The Debye temperature is that of a Debye spectrum with the same mean frequency, and can lie far from the usual one, which rests on the sound waves.", "The dispersion's lines are in the reciprocal axes of the conventional cell, and run from Γ up to the wave that doubles the primitive cell. A point with * is interpolated, which is least sure for the lowest branches, and can make a real mode imaginary. At ζ = 0 the longitudinal modes have their shift for that direction. On a superlattice under 10 Å across, a low mode with * can be off by half or more, as one was in our test of HfVGe.", "Wavevectors q are in the reciprocal axes of the conventional cell.", "The remaining notes are on the crystal's structure and ground state.", "r²SCAN+U can choose the wrong magnetic order, or give one to a crystal that really has none."], "caution": "The crystal's structure or ground state is in some doubt; see the notes after the results.", "structure": {"cell": {"a": 4.963, "b": 5.297, "c": 9.157, "beta": 124.58}, "sites": [["Ag", "2a", 0, 0, 0], ["Ni", "2d", 0.5, 0, 0.5], ["F", "4e", 0.1233, 0.1669, 0.433], ["F", "4e", 0.2788, 0.7, 0.436], ["F", "4e", 0.3862, 0.0362, 0.2601]], "relaxed_in": "r²SCAN+U (U = 2.4 eV on Ni)", "starting_structure": "a calculated one from the Alexandria database"}, "values": {"has_imaginary_modes": false, "highest_frequency_cm-1": 598, "optical_frequencies_at_gamma_cm-1": [68, 75, 118, 118, 136, 143, 145, 160, 174, 182, 185, 189, 193, 202, 210, 214, 229, 229, 234, 244, 246, 261, 265, 267, 281, 305, 315, 340, 351, 368, 373, 383, 388, 395, 398, 399, 414, 424, 437, 494, 495, 546, 547, 551, 551], "highest_longitudinal_frequency_at_gamma_cm-1": 598, "frequencies_at_zone_boundary_cm-1": {"q = (0, 0, 1/2)": [37, 37, 43, 43, 108, 108, 138, 138, 145, 145, 162, 162, 174, 174, 187, 187, 214, 214, 221, 221, 243, 243, 246, 246, 261, 261, 283, 283, 308, 308, 320, 320, 366, 366, 386, 386, 403, 403, 424, 424, 456, 456, 503, 503, 547, 547, 551, 551], "q = (0, 1/2, 0)": [58, 58, 105, 105, 123, 123, 130, 130, 149, 149, 153, 153, 167, 167, 190, 190, 201, 201, 219, 219, 227, 227, 234, 234, 260, 260, 281, 281, 319, 319, 336, 336, 345, 345, 362, 362, 399, 399, 407, 407, 467, 467, 494, 494, 557, 557, 574, 574], "q = (1/2, 0, 1/2)": [65, 65, 102, 102, 118, 118, 126, 126, 141, 141, 156, 156, 160, 160, 181, 181, 204, 204, 217, 217, 232, 232, 240, 240, 261, 261, 281, 281, 321, 321, 325, 325, 355, 355, 366, 366, 400, 400, 402, 402, 467, 467, 494, 494, 554, 554, 576, 576], "q = (1/2, 1/2, 1/2)": [77, 77, 81, 81, 110, 110, 115, 115, 128, 128, 174, 174, 183, 183, 191, 191, 193, 193, 221, 221, 221, 221, 240, 240, 265, 265, 266, 266, 297, 297, 348, 348, 381, 381, 400, 400, 413, 413, 413, 413, 427, 427, 494, 494, 546, 546, 553, 553], "q = (1/2, 1/2, 0)": [85, 85, 91, 91, 107, 107, 137, 137, 142, 142, 145, 145, 173, 173, 186, 186, 207, 207, 214, 214, 230, 230, 246, 246, 263, 263, 284, 284, 290, 290, 317, 317, 394, 394, 401, 401, 410, 410, 415, 415, 454, 454, 496, 496, 546, 546, 553, 553], "q = (1/2, 0, 0)": [92, 94, 107, 113, 114, 120, 123, 136, 138, 143, 145, 149, 154, 165, 169, 180, 190, 201, 221, 222, 234, 234, 250, 258, 263, 264, 278, 290, 301, 306, 317, 337, 338, 347, 357, 368, 399, 402, 449, 449, 456, 457, 496, 501, 552, 555, 571, 580], "q = (0, 1/2, 1/2)": [97, 97, 112, 112, 117, 117, 130, 130, 132, 132, 160, 160, 165, 165, 187, 187, 197, 197, 211, 211, 230, 230, 252, 252, 265, 265, 282, 282, 309, 309, 323, 323, 343, 343, 357, 357, 405, 405, 448, 448, 458, 458, 498, 498, 557, 557, 574, 574]}, "dispersion_cm-1": {"(ζ, 0, 0)": {"ζ = 0": [0, 0, 0, 68, 75, 117, 118, 136, 143, 145, 159, 174, 182, 185, 189, 194, 204, 210, 214, 229, 234, 242, 244, 247, 261, 265, 267, 281, 305, 315, 340, 351, 368, 373, 383, 388, 395, 398, 400, 414, 424, 437, 494, 503, 547, 547, 551, 592], "ζ = 1/4*": [61, 64, 73, 91, 94, 99, 126, 130, 144, 145, 153, 168, 171, 176, 182, 187, 201, 207, 218, 223, 235, 237, 243, 257, 258, 263, 294, 295, 296, 301, 324, 327, 345, 350, 383, 393, 398, 399, 419, 425, 448, 453, 494, 500, 549, 553, 558, 585], "ζ = 1/2": [92, 94, 107, 113, 114, 120, 123, 136, 138, 143, 145, 149, 154, 165, 169, 180, 190, 201, 221, 222, 234, 234, 250, 258, 263, 264, 278, 290, 301, 306, 317, 337, 338, 347, 357, 368, 399, 402, 449, 449, 456, 457, 496, 501, 552, 555, 571, 580]}, "(0, ζ, 0)": {"ζ = 0": [0, 0, 0, 68, 75, 117, 118, 136, 143, 145, 160, 174, 182, 189, 191, 193, 202, 211, 214, 229, 229, 240, 244, 246, 261, 265, 268, 281, 305, 315, 340, 351, 368, 373, 383, 388, 395, 398, 399, 414, 424, 437, 494, 495, 546, 549, 551, 598], "ζ = 1/4*": [26, 62, 68, 94, 99, 102, 127, 132, 141, 142, 155, 174, 177, 181, 190, 197, 202, 203, 219, 220, 222, 235, 240, 249, 253, 266, 286, 292, 300, 303, 340, 344, 352, 359, 368, 372, 399, 400, 406, 415, 449, 451, 494, 495, 551, 553, 560, 590], "ζ = 1/2": [58, 58, 105, 105, 123, 123, 130, 130, 149, 149, 153, 153, 167, 167, 190, 190, 201, 201, 219, 219, 227, 227, 234, 234, 260, 260, 281, 281, 319, 319, 336, 336, 345, 345, 362, 362, 399, 399, 407, 407, 467, 467, 494, 494, 557, 557, 574, 574]}, "(0, 0, ζ)": {"ζ = 0": [0, 0, 0, 68, 75, 117, 118, 136, 143, 145, 159, 174, 182, 185, 189, 193, 203, 210, 214, 229, 234, 236, 244, 246, 261, 266, 267, 281, 305, 315, 340, 351, 368, 373, 383, 388, 395, 398, 400, 414, 424, 437, 494, 531, 546, 547, 551, 552], "ζ = 1/4*": [18, 20, 56, 62, 64, 123, 127, 140, 144, 149, 152, 172, 174, 180, 185, 193, 211, 212, 219, 223, 234, 241, 244, 250, 261, 263, 273, 282, 305, 313, 326, 337, 367, 370, 384, 388, 400, 403, 420, 423, 427, 446, 494, 523, 546, 547, 551, 552], "ζ = 1/2": [37, 37, 43, 43, 108, 108, 138, 138, 145, 145, 162, 162, 174, 174, 187, 187, 214, 214, 221, 221, 243, 243, 246, 246, 261, 261, 283, 283, 308, 308, 320, 320, 366, 366, 386, 386, 403, 403, 424, 424, 456, 456, 503, 503, 547, 547, 551, 551]}}, "density_of_states": {"bin_width_cm-1": 40, "percent_of_modes": [0, 4, 8, 12, 11, 12, 9, 8, 6, 7, 7, 4, 4, 5, 3]}, "mean_frequency_cm-1": 282, "mean_frequency_by_element_cm-1": {"Ag": 197, "Ni": 312, "F": 291}, "debye_temperature_of_the_mean_frequency_K": 540, "widest_gap_cm-1": 27, "branch_groups": [{"branches": 42, "range_cm-1": [0, 467], "kinetic_energy_percent": {"F": 75, "Ag": 14, "Ni": 11}}, {"branches": 2, "range_cm-1": [494, 531], "kinetic_energy_percent": {"F": 85, "Ag": 12}}, {"branches": 4, "range_cm-1": [542, 598], "kinetic_energy_percent": {"F": 68, "Ni": 31}}], "zero_point_energy_meV_per_atom": 52.4, "vibrational_free_energy_meV_per_atom": {"50 K": 52, "100 K": 50, "200 K": 39, "298 K": 19, "600 K": -81, "1000 K": -270}, "vibrational_entropy_J_per_K_mol_atoms": {"50 K": 1.5, "100 K": 5.9, "200 K": 15.5, "298 K": 23.2, "600 K": 39.1, "1000 K": 51.4}, "isochoric_heat_capacity_J_per_K_mol_atoms": {"50 K": 3.5, "100 K": 9.8, "200 K": 17.6, "298 K": 21.0, "600 K": 23.8, "1000 K": 24.5}, "isochoric_specific_heat_at_298_K_J_per_g_K": 0.598, "mean_on_site_force_constant_N_per_m": {"Ag": 344, "Ni": 428, "F": 116}, "rms_displacement_along_one_axis_at_298_K_Å": {"Ag": 0.078, "Ni": 0.077, "F": 0.112}, "rms_displacement_along_one_axis_at_0_K_Å": {"Ag": 0.034, "Ni": 0.038, "F": 0.064}, "rms_displacement_by_axis_at_298_K_Å": {"Ag": {"a": 0.079, "b": 0.077, "c": 0.077}, "Ni": {"a": 0.077, "b": 0.074, "c": 0.079}, "F": {"a": 0.11, "b": 0.112, "c": 0.112}}}, "ground_state": {"method": "r²SCAN+U", "program": "dft", "energy_above_hull_meV_per_atom": 34, "magnetic_order": "antiferromagnetic"}, "notes_on_the_results": {"notes": ["The zone's boundary is listed only where a wave doubles the cell. The softest mode there has 41% of its kinetic energy on F, 39% on Ag and 21% on Ni, and moves the atoms mostly along b.", "The forces are those of its calculated antiferromagnetic order at 0 K.", "The remaining notes are on the crystal's structure and ground state.", "Another structure of this formula, one built by analogy with a form of AgPdF₆, in space group P-1, lies 8 meV per atom below the crystal.", "Against the structure on which the magnetic orders were first compared, the lowest one's relaxation strains the crystal by up to 2.4% and shifts atoms by up to 0.08 Å.", "The crystal has moments on Ag, which has no U, and in our tests on such compounds the gap in r²SCAN+U was typically a third of HSE06's."]}, "run_times": {"this_property": ["r²SCAN+U single point, 118 runs (spin-polarised): from 29 s (16 atoms, 288 k-points) to 4.9 min (32 atoms, 144 k-points) on 16 vCPUs, summing to 3.5 h.", "PBEsol+U single point, 4 runs (16 atoms, spin-polarised): from 12 s (24 k-points, light settings) to 35 s (60 k-points) on 4 vCPUs (Intel Xeon), summing to 93 s.", "PBEsol+U single point, 2 runs (16 atoms, spin-polarised): 12 s (200 k-points) and 13 s (192 k-points) on 16 vCPUs (AMD EPYC).", "PBEsol+U search for the lowest filling of the orbitals, 2 runs (16 atoms, 12 k-points, spin-polarised, light settings): 11 to 14 s each on 4 vCPUs (Intel Xeon).", "PBEsol+U relaxation (16 atoms, 96 k-points, spin-polarised, 8 steps): 32 s on 16 vCPUs (Intel Xeon).", "PBEsol+U single point with band energies, 3 runs (16 atoms, 200 k-points, spin-polarised): from 14 s (bands at 15 k-points) to 40 s (bands at 329 k-points) on 16 vCPUs, summing to 79 s.", "PBEsol+U DFPT permittivity and Born charges with their ground state (16 atoms, 200 k-points, 486-point k-mesh for the density and further k-points of its own for the field's response, spin-polarised): 7.1 min on 32 vCPUs (Intel Xeon).", "phonopy, phonon spectrum and thermal properties from given force constants (16 atoms): 5 s on 4 vCPUs (AMD EPYC).", "phonopy, phonon density of states from given force constants (16 atoms): 3 s on 4 vCPUs (AMD EPYC).", "phonopy, phonon dispersion from given force constants (16 atoms): 2 s on 4 vCPUs (AMD EPYC).", "Together these used 60 vCPU-hours."]}}